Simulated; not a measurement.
{"formula": "AgCuPO4", "space_group": "P2_1/c", "property": "lattice thermal conductivity", "of": {"temperature_K": 300}, "method": {"name": "the phonons' Boltzmann equation with three-phonon, four-phonon and isotope scattering but none by spins, and wave-like tunnelling between branches, on forces from r²SCAN", "program": "The DFT code, phono3py 4.13 and FourPhonon 1.3, with our own scripts for the force constants", "known_error": "In our test of r²SCAN near 300 K on 7 crystals with such strongly damped phonons, it was typically a factor of 1.4 from the measured value, and mostly too low. None of those was a metal or a magnet, or held hydrogen."}, "notes": ["The conductivity is a mean over directions, for the perfect lattice as it is at 0 K, whether or not that survives to this temperature.", "The force constants were fitted to the forces in 70 randomly displaced supercells, with Born charges found by perturbation theory with PBEsol+U, on the crystal as relaxed in that, with a U of 7 eV on Cu.", "The forces are those of the antiferromagnetic state that was calculated, at 0 K. Heat that the spins carry is left out, and so is their scattering of phonons. That scattering would lower the lattice's part, above all where the spins are disordered. In our test at 300 K, MnF₂, MnO and MnTe, and NiO and Fe₂O₃ with a U, came out at 0.7 to 1.4 times their measured conductivities, but Cr₂O₃ at 3.4 times.", "The strongest bonds set the cubic forces' share, which says little of a loosely held atom.", "The carriers' medians are weighted by the heat that each mode carries, and that of the free path needn't be the product of the other two. These medians follow whichever modes still carry the heat, so more scattering can raise them.", "The carriers' speed along a direction is only its part that way, and the figures that name no direction are of the mean.", "Branches are counted from the lowest at each wavevector.", "The phonons' mesh has 225 wavevectors, and a listed mode's share of the heat is that of all its equivalent wavevectors together. The modes nearest Γ also stand for the longer waves that the mesh misses, so their shares, and those of the lowest frequencies, depend on the mesh. The four-phonon rates are sampled at random, so the lifetime and share of a mode that is scattered mostly that way can be far off.", "Tunnelling between branches is in the conductivity, and is left out of the shares of the heat and of the medians.", "The heat capacity and the diffusivity too are the vibrations' alone.", "Wavevectors q are in the reciprocal axes of the conventional cell.", "The remaining notes are on the crystal's structure and ground state.", "r²SCAN binds monovalent Cu in oxides too weakly against divalent Cu and the metal, by about 0.1 eV for each Cu atom in our test against measurement. So it makes Cu₂O unstable against CuO and Cu, though the real one is stable.", "r²SCAN can choose the wrong magnetic order, or give one to a crystal that really has none."], "caution": "Some of these results are doubtful; see the notes after them.", "structure": {"cell": {"a": 7.865, "b": 5.594, "c": 7.535, "beta": 98.68}, "sites": [["Ag", "4e", 0.0688, 0.1195, 0.3071], ["Cu", "4e", 0.4076, 0.1203, 0.6384], ["P", "4e", 0.2754, 0.6172, 0.4912], ["O", "4e", 0.1053, 0.7473, 0.4892], ["O", "4e", 0.2723, 0.0143, 0.8123], ["O", "4e", 0.3109, 0.0592, 0.1519], ["O", "4e", 0.4274, 0.6965, 0.0192]], "relaxed_in": "r²SCAN", "starting_structure": "a measured one from the Crystallography Open Database"}, "values": {"conductivity_W_per_m_K": 1.2, "conductivity_by_axis_W_per_m_K": {"a": 1.0, "b": 1.4, "c": 1.2}, "principal_conductivities_W_per_m_K": [0.64, 1.4, 1.5], "isotopically_pure_conductivity_W_per_m_K": 1.2, "conductivity_in_100_nm_grains_W_per_m_K": 1.1, "conductivity_by_axis_within_one_100_nm_grain_W_per_m_K": {"a": 0.96, "b": 1.3, "c": 1.1}, "frequency_below_which_heat_is_carried_in_100_nm_grains_cm-1": {"50%": 50, "90%": 234}, "percent_of_heat_by_the_lowest_three_branches_in_100_nm_grains": 50, "lattice_thermal_diffusivity_mm2_per_s": 0.46, "isochoric_heat_capacity_MJ_per_m3_K": 2.55, "heat_carriers": {"median_free_path_nm": 5.1, "median_speed_km_per_s": 1.8, "median_lifetime_ps": 3.3, "percent_of_heat_capacity_that_carries_half_the_heat": 1.0}, "heat_carriers_along_the_best_direction": {"median_speed_km_per_s": 1.4, "median_lifetime_ps": 3.7, "percent_of_heat_capacity_that_carries_half_the_heat": 0.53}, "heat_carriers_along_the_worst_direction": {"median_speed_km_per_s": 1.1, "median_lifetime_ps": 3.8, "percent_of_heat_capacity_that_carries_half_the_heat": 0.4}, "frequency_below_which_heat_is_carried_cm-1": {"50%": 41, "90%": 225}, "percent_of_heat_by_frequency_cm-1": {"0 to 50": 56, "50 to 100": 14, "100 to 150": 11, "150 to 200": 8, "200 to 250": 4, "250 to 300": 3, "over 300": 4}, "percent_of_heat_by_branch": {"1": 21, "2": 24, "3": 11, "4": 2, "5": 1, "6": 1, "7 to 84": 40}, "modes_that_carry_the_most_heat": [{"branch": 2, "at": "q = (0, 1/9, 0)", "equivalent_wavevectors": 2, "frequency_cm-1": 19, "speed_km_per_s": 2.8, "lifetime_ps": 34, "percent_of_heat": 5.9}, {"branch": 3, "at": "q = (0, 0, 1/5)", "equivalent_wavevectors": 2, "frequency_cm-1": 41, "speed_km_per_s": 4.3, "lifetime_ps": 5.7, "percent_of_heat": 3.6}, {"branch": 2, "at": "q = (0, 0, 1/5)", "equivalent_wavevectors": 2, "frequency_cm-1": 24, "speed_km_per_s": 2.6, "lifetime_ps": 14, "percent_of_heat": 3.1}, {"branch": 3, "at": "q = (1/5, 0, 0)", "equivalent_wavevectors": 2, "frequency_cm-1": 37, "speed_km_per_s": 3.5, "lifetime_ps": 7.6, "percent_of_heat": 2.9}, {"branch": 2, "at": "q = (1/5, 1/9, 0)", "equivalent_wavevectors": 4, "frequency_cm-1": 28, "speed_km_per_s": 2.5, "lifetime_ps": 7.5, "percent_of_heat": 2.3}, {"branch": 3, "at": "q = (0, 1/9, 0)", "equivalent_wavevectors": 2, "frequency_cm-1": 37, "speed_km_per_s": 4.1, "lifetime_ps": 5.8, "percent_of_heat": 2.2}, {"branch": 2, "at": "q = (0, 1/9, 1/5)", "equivalent_wavevectors": 4, "frequency_cm-1": 29, "speed_km_per_s": 2.6, "lifetime_ps": 6.4, "percent_of_heat": 2.2}, {"branch": 1, "at": "q = (1/5, 0, −1/5)", "equivalent_wavevectors": 2, "frequency_cm-1": 23, "speed_km_per_s": 1.8, "lifetime_ps": 21, "percent_of_heat": 2.1}], "heat_capacity_weighted_anharmonic_linewidth_percent_of_frequency": 5.3, "cubic_forces_at_classical_thermal_displacements_percent_of_harmonic": 15, "four_phonon_percent_of_heat_carrying_phonons_scattering": 18, "tunnelling_percent_of_conductivity": 41}, "ground_state": {"method": "r²SCAN", "program": "dft", "energy_above_hull_meV_per_atom": 3, "magnetic_order": "antiferromagnetic"}, "notes_on_the_results": {"notes": ["The direction of the lowest principal value lies 34° from the normal to b and c.", "The conductivity would be 15% higher without four-phonon scattering, and unchanged in the relaxation-time approximation.", "Our own correction for the longest sound waves, which phono3py's mesh samples poorly, gives 9% of the conductivity.", "The grains' walls are taken to scatter every phonon. The conductivity in grains includes 0.48 W/(m K) of tunnelling, which was calculated again with the walls' scattering added to the modes' widths. The values by axis within one grain include tunnelling.", "Tunnelling isn't calculated again for the mean values without four-phonon scattering and with one isotope of each element, but is held at 0.48 W/(m K).", "By the fitted force constants, the lowest optical mode at Γ is 46 cm⁻¹, moving the atoms mostly along b, with 93% of its kinetic energy on Ag; and the lowest mode of the waves that double the cell, at q = (1/2, 0, 0), is 40 cm⁻¹, with 35% of its kinetic energy on Ag, 32% on Cu, 22% on O and 10% on P. A mode can be low because its atoms are heavy, so these shares needn't show which atom is held most loosely.", "At 300 K its phonons are strongly damped. Heat then also shifts their frequencies, which is left out, and can change the value by a third or more.", "A separate calculation of its harmonic spectrum, by frozen waves, found no imaginary mode at its own wavevectors.", "The remaining notes are on the crystal's structure and ground state.", "Without a U, the gap in r²SCAN of a compound with moments on an open d shell can be several times too narrow."]}, "run_times": {"this_property": ["Drawing of randomly displaced supercells: 3 s on 4 vCPUs (AMD EPYC).", "r²SCAN single point, 74 runs (spin-polarised): from 26 s (84 atoms, 6 k-points) to 2.4 min (140 atoms, 12 k-points) on 16 vCPUs (AMD EPYC), summing to 74 min.", "PBEsol+U single point, 2 runs (28 atoms, 32 k-points, spin-polarised): 44 to 46 s each on 4 vCPUs (AMD EPYC).", "PBEsol+U single point, 2 runs (28 atoms, spin-polarised): 50 s (128 k-points) and 50 s (120 k-points) on 16 vCPUs (AMD EPYC).", "PBEsol+U search for the lowest filling of the orbitals (28 atoms, 12 k-points, spin-polarised, light settings): 41 s on 4 vCPUs (AMD EPYC).", "PBEsol+U relaxation (28 atoms, 54 k-points, spin-polarised, 9 steps): 64 s on 16 vCPUs (AMD EPYC).", "PBEsol+U single point with band energies, 3 runs (28 atoms, 120 k-points, spin-polarised): from 40 s (bands at 9 k-points) to 1.9 min (bands at 128 k-points) on 16 vCPUs (AMD EPYC), summing to 3.4 min.", "PBEsol+U DFPT permittivity and Born charges with their ground state (28 atoms, 120 k-points, further k-points of its own for the field's response, spin-polarised): 4.5 min on 16 vCPUs (AMD EPYC).", "phono3py and FourPhonon, phonon Boltzmann transport with three-phonon scattering and randomly sampled four-phonon processes, after a fit of force constants to given forces (28 atoms, 225 three-phonon q-points): 11 min on 16 vCPUs (AMD EPYC).", "Together these used 26 vCPU-hours."]}}